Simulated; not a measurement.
{"formula": "Ba2CuZn", "space_group": "P6_3/mmc", "property": "Bader charges", "method": {"name": "r²SCAN+rVV10, with Bader's analysis of the density", "program": "our DFT code", "known_error": "In our tests on over 100 crystals, our DFT code's and VASP's mean charges of an element differed by 0.01 e in the median, and by about 0.3 e at most, in perchlorates, where our DFT code's match a calculation with all the electrons."}, "notes": ["A Bader charge is not an oxidation state: in a salt it's usually smaller, and in an alloy it also counts how the atoms share the space.", "Our own script averages the atoms' charges, and gives any maximum of the density on a bond between two like atoms of a non-metal or metalloid to those atoms.", "Electrons between the atoms, as in an electride, count as an atom's unless the density has a maximum there."], "caution": "The crystal's structure or ground state is in some doubt; see the notes after the results.", "structure": {"cell": {"a": 4.515, "c": 16.431}, "sites": [["Ba", "4f", "1/3", "2/3", 0.6215], ["Cu", "2b", 0, 0, 0.25], ["Zn", "2c", "1/3", "2/3", 0.25]], "relaxed_in": "r²SCAN+rVV10", "starting_structure": "a calculated one from the Open Quantum Materials Database"}, "values": {"mean_charges_e": {"Ba": 0.74, "Cu": -0.82, "Zn": -0.66}, "mean_basin_volumes_Å3": {"Ba": 46.2, "Cu": 25.7, "Zn": 26.9}}, "ground_state": {"method": "r²SCAN+rVV10", "program": "our DFT code", "energy_above_hull_meV_per_atom": 10, "magnetic_order": "none"}, "notes_on_the_results": {"notes": ["The remaining notes are on the crystal's structure and ground state.", "No moments are counted, by the atomic spheres and the net moment, but the run that gives the ground state's energy is spin-polarised, which the real crystal may not be. Its spin density's absolute value adds up to 0.17 μB per atom. Other results here may be for a state without spin."]}, "run_times": {"this_property": ["Our DFT code, r²SCAN+rVV10 single point with Bader charges, 2 runs (8 atoms, 363 k-points, spin-polarised): 69 to 74 s each on 16 vCPUs (AMD EPYC)."]}}